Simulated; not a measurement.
{"formula": "CeCoIn5", "space_group": "P4/mmm", "property": "optical response and colour of a metal", "method": {"name": "r²SCAN", "program": "dft", "known_error": "In our tests on 21 metals, its reflectance near 633 nm missed the measured one by 4 percentage points in the median, but by 19 to 28 in copper, TiN and AuAl₂, and in an earlier test by 38 in VN."}, "notes": ["The spectrum is that of independent particles, without local fields or spin–orbit coupling. The free electrons' damping isn't calculated, but taken as 0.1 eV. The transitions between bands are smeared by 0.1 eV, and their lifetimes, which would smooth peaks and dips, are left out.", "A reflectance is a flat surface's at normal incidence, and the colour is that of its mirror reflection in daylight. They and ε are means over polarisations. The film is free-standing and has that mean ε, and the sunlight is AM1.5G. The sphere is far smaller than the wavelength, and a value for a range is a mean over photon energy.", "These are the figures of the magnetic order that is given, and can change much with that order. The plasma energy and colour can be far off if the moments are false. Correlation, which makes the electrons of a narrow f band heavier, is left out, so the real plasma energies are probably lower. r²SCAN misplaces the f levels of Ce, so the transitions from or to them are unreliable.", "The lowest plasmon is taken as the first energy at which ε₁ rises through zero with an ε₂ under 2, or under 5 if that zero is sharp. The strongest peak of energy loss can lie far higher. Over 8 eV ε₁ often grazes zero, so the plasmon can be many eV wide, and another zero could have counted. Its energy hasn't been tested against measurement.", "The remaining notes are on the crystal's structure and ground state.", "r²SCAN leaves the 4f electron of trivalent Ce at the Fermi level, which can make an insulator a metal. A partly filled 4f shell has several states in r²SCAN, and a calculation can end in one that is up to 0.1 eV per atom above the lowest.", "r²SCAN can give a metal moments that are too large, or that the real one lacks, and can choose the wrong order."], "values": {"unscreened_plasma_energy_of_free_electrons_eV": 2.97, "least_unscreened_plasma_energy_over_polarisations_eV": 2.7, "polarisation_of_plasmon_and_onset": "across c", "lowest_plasmon_eV": 12.42, "interband_onset_eV": null, "reflectance_percent": {"450 nm": 57, "550 nm": 60, "633 nm": 60, "650 nm": 60}, "permittivity_at_633_nm": {"ε1": -1.8, "ε2": 29}, "interband_ε2": {"0.5 eV": 60, "0.75 eV": 43, "1 eV": 42, "1.25 eV": 38, "1.5 eV": 34, "2 eV": 28, "3 eV": 16, "5 eV": 8.0}, "plasmonic_quality_−ε1/ε2_at_633_nm": 0.06, "colour_CIELAB": {"L*": 82, "a*": -1, "b*": 2, "C*": 2}, "sunlight_absorbed_by_an_opaque_piece_percent": 39, "daylight_through_a_10_nm_film_percent": 18, "width_of_hyperbolic_range_eV": 0.0, "absorption_of_a_small_sphere_in_water_um2_per_um3": {"400 to 700 nm": 13, "700 to 1350 nm": 4.0}, "mean_interband_ε2_from_800_to_2500_nm": 42}, "structure": {"cell": {"a": 4.635, "c": 7.492}, "sites": [["Ce", "1a", 0, 0, 0], ["Co", "1b", 0, 0, 0.5], ["In", "1c", 0.5, 0.5, 0], ["In", "4i", 0, 0.5, 0.3089]], "relaxed_in": "r²SCAN", "starting_structure": "a measured one from the Crystallography Open Database"}, "ground_state": {"method": "r²SCAN", "program": "dft", "energy_above_hull_meV_per_atom": 0, "magnetic_order": "antiferromagnetic"}, "notes_on_the_results": {"notes": ["The free electrons' plasma energy is 2.97 eV (3.1 across c and 2.7 along c). The plasmon is given for light polarised across c, where the crystal conducts best. That polarisation's ε₁ first rises through zero at 0.78 eV, but with an ε₂ of 41 that is too damped to count as a plasmon. The lowest zero that is sharp, or has little loss, is the plasmon at 12.42 eV.", "For light polarised across c, the ε₂ of the transitions between bands is already over 1 at 0.3 eV, the lowest energy that is looked at, so no onset is given. A clear window, in which it stays under 1 just above the plasmon, is looked for only where the plasmon lies under 5 eV.", "At 633 nm, depending on the polarisation, it reflects 58% across c and 64% along c, a contrast of 6 points.", "The absorption of a small sphere of it in water has no strong, clear peak between 0.5 and 5 eV, but rises to 66 μm² per μm³ by 5 eV. The sphere's plasmon needs ε₁ near −3.5 and a small ε₂.", "From 0.32 eV to 0.77 eV, ε₁ is negative for one polarisation and positive for another, and that is the widest of several such stretches. But to count as hyperbolic it has to be larger in size than ε₂ in both, and no such range is 0.05 eV wide. Within that stretch it comes nearest at 0.44 eV, where ε is −25 + 84i across c and 18 + 60i along c."]}, "run_times": {"this_property": ["r²SCAN single point with independent-particle optics (14 atoms, 288 k-points, 125 empty bands, spin-polarised): 30 min on 16 vCPUs (AMD EPYC)."]}}